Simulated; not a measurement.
{"formula": "Hf2Co3Zn", "space_group": "R-3m", "property": "orbital make-up of the electronic states", "method": {"name": "r²SCAN, with Löwdin's projections of the states", "program": "our DFT code", "known_error": "In our tests on 61 crystals, our DFT code and VASP agreed within 0.05 eV on a centre and 1 point on a share nine times in ten, but another choice of orbitals often changes a share by 10 to 60% of itself, and typically moves a centre by 0.1 eV, or by 0.3 for an early metal's d and 0.7 for a metal's p."}, "notes": ["Our DFT code projects the states on free atoms' orbitals, made orthogonal by Löwdin's method, and our own script averages over energy, so counts and shares are approximate.", "A shell's centre is the mean energy of the middle 80% of its filled states, over all its element's atoms, and its marks are the means around their 10% and 90% points. Its count includes its share of the bonds, so a formally empty shell has one too.", "In our tests against measurement (in arXiv:1505.05245 and arXiv:2007.11150), r²SCAN put the d states of Zn and Cd 1.6 to 3.2 eV too high.", "Energies are from the Fermi level, and states are counted down to −12 eV, or −17 for Hf 5d and Zn 3d. A shell may have gaps between its marks, so its centre is a mean and needn't be a level. Weight in a distant band can pull a mark far out, and the centre too.", "Densities of states are of both spins, and are converged to about 5%, except beside narrow peaks and in dips. Those at the Fermi level are averaged over about 0.1 eV, so beside a steep edge they take in its tail.", "The rest of the states lies in shells that aren't named, such as most elements' outer s, or in no orbital, as between the atoms. Most metals' empty p shells aren't projected on, so their neighbours' counts and shares take in part of that weight.", "These states are calculated without spin–orbit coupling, which would split Hf 5d.", "The remaining notes are on the crystal's structure and ground state.", "r²SCAN puts the magnetic metals Cr, Fe and Co too low in energy beside many of their compounds, so one that has been made can seem unstable, most of all where that element is among its competing phases.", "r²SCAN can give a metal moments that are too large, or that the real one lacks, and can choose the wrong order."], "caution": "The crystal's structure or ground state is in some doubt; see the notes after the results.", "structure": {"cell": {"a": 4.881, "c": 12.491}, "sites": [["Hf", "6c", 0, 0, 0.3824], ["Co", "9d", 0.5, 0, 0.5], ["Zn", "3a", 0, 0, 0]], "relaxed_in": "r²SCAN", "starting_structure": "a calculated one from the Alexandria database"}, "values": {"filled_shells": {"Hf 5d": {"electrons_per_atom": 3.3, "centre_eV": -2.46, "lower_mark_eV": -5.4, "upper_mark_eV": -0.4}, "Co 3d": {"electrons_per_atom": 7.8, "centre_eV": -2.67, "lower_mark_eV": -4.3, "upper_mark_eV": -1.1}, "Zn 3d": {"electrons_per_atom": 9.9, "centre_eV": -7.54, "lower_mark_eV": -7.7, "upper_mark_eV": -7.2}}, "states_at_the_fermi_level_per_eV_per_atom": 0.8, "mean_states_per_eV_per_atom_in_ranges_from_the_fermi_level": {"−1.5 to 0 eV": 0.74, "−0.3 to 0 eV": 0.82, "0 to 0.3 eV": 0.82, "0 to 1.5 eV": 1.1}, "shares_at_the_fermi_level_percent": {"Co 3d": 51, "Hf 5d": 36, "the rest": 13}, "states_at_the_fermi_level_per_eV_per_atom_of_its_element": {"Hf 5d": 0.86, "Co 3d": 0.82, "Zn 3d": 0.023}}, "ground_state": {"method": "r²SCAN", "program": "our DFT code", "energy_above_hull_meV_per_atom": 63, "magnetic_order": "ferromagnetic", "kind_of_order_is_decided_in_this_method": false}, "notes_on_the_results": {"notes": ["Within 1.5 eV of the Fermi level the density of states, per eV and atom and averaged over about 0.1 eV, is highest (1.82) at +0.90 eV. It stays above half of that from +0.58 to +1.33 eV. Within 1.5 eV of the Fermi level it is lowest (0.45) at −0.85 eV.", "The remaining notes are on the crystal's structure and ground state.", "The magnetic order is undecided, since the lowest states are too close to rank with confidence."]}, "run_times": {"this_property": ["Our DFT code, r²SCAN single point with density of states (6 atoms, 9×9×9 k-mesh, 16×16×16 k-mesh for the density of states, spin-polarised): 42 s on 16 vCPUs (Intel Xeon)."]}}